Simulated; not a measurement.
{"formula": "K2Pb2Ge2O7", "space_group": "P-3", "property": "infrared spectrum", "method": {"name": "r²SCAN, from the harmonic vibrations at Γ and the Born charges", "program": "dft", "known_error": "In our tests of r²SCAN on 200 measured infrared and Raman lines of 41 crystals, half of the frequencies were within 1.6% and nine in ten within 7%, soft ones worst, but no intensity was compared with a measurement."}, "notes": ["By symmetry, the optical modes are 6Ag + 6Eg, seen in Raman spectra alone; and 6Au + 6Eu, seen in infrared spectra alone.", "Only a few kinds of bond are examined in naming a mode's motion, so it may also stretch others.", "The lines are at their harmonic, transverse frequencies. Stability away from Γ wasn't calculated. Intensities are areas, averaged over directions and for a mole of the formula as it's written. A relative one has the largest as 100, and is null where symmetry forbids the line. Brackets give the direction of the field that is absorbed. Only the main shares of the kinetic energy are given.", "The values leave out spin–orbit coupling.", "The remaining notes are on the crystal's structure and ground state.", "The gap in r²SCAN is typically 20 to 30% too narrow, by our tests."], "structure": {"cell": {"a": 5.786, "c": 7.911}, "sites": [["K", "2d", "1/3", "2/3", 0.4241], ["Pb", "2d", "1/3", "2/3", 0.8816], ["Ge", "2c", 0, 0, 0.2255], ["O", "1a", 0, 0, 0], ["O", "6g", 0.1156, 0.3274, 0.708]], "relaxed_in": "r²SCAN", "starting_structure": "a calculated one from the Materials Project"}, "values": {"infrared_active_lines": 12, "strongest_line_cm-1": 721, "its_intensity_km_per_mol": 3729, "total_intensity_km_per_mol": 7484, "highest_polar_longitudinal_frequency_cm-1": 902, "lines": [{"frequency_cm-1": 45, "symmetry": "Eg", "relative_intensity": null, "raman_active": true, "kinetic_energy": "Pb 79%"}, {"frequency_cm-1": 50, "symmetry": "Eu (⊥ c)", "relative_intensity": 3, "raman_active": false, "kinetic_energy": "O 61%, Pb 23%"}, {"frequency_cm-1": 88, "symmetry": "Ag", "relative_intensity": null, "raman_active": true, "kinetic_energy": "O 81%, K 19%", "motion": "turns Ge₂O₇ groups"}, {"frequency_cm-1": 92, "symmetry": "Ag", "relative_intensity": null, "raman_active": true, "kinetic_energy": "Pb 90%"}, {"frequency_cm-1": 104, "symmetry": "Eu (⊥ c)", "relative_intensity": 5, "raman_active": false, "kinetic_energy": "K 83%"}, {"frequency_cm-1": 106, "symmetry": "Au (∥ c)", "relative_intensity": 1, "raman_active": false, "kinetic_energy": "O 85%", "motion": "bends Ge₂O₇ groups"}, {"frequency_cm-1": 130, "symmetry": "Eg", "relative_intensity": null, "raman_active": true, "kinetic_energy": "K 97%"}, {"frequency_cm-1": 139, "symmetry": "Ag", "relative_intensity": null, "raman_active": true, "kinetic_energy": "K 79%, O 18%"}, {"frequency_cm-1": 144, "symmetry": "Au (∥ c)", "relative_intensity": 0, "raman_active": false, "kinetic_energy": "Ge 43%, Pb 36%"}, {"frequency_cm-1": 152, "symmetry": "Au (∥ c)", "relative_intensity": 3, "raman_active": false, "kinetic_energy": "K 71%, O 16%"}, {"frequency_cm-1": 170, "symmetry": "Eg", "relative_intensity": null, "raman_active": true, "kinetic_energy": "O 47%, Ge 36%, Pb 16%"}, {"frequency_cm-1": 192, "symmetry": "Eu (⊥ c)", "relative_intensity": 5, "raman_active": false, "kinetic_energy": "O 70%, Ge 15%", "motion": "bends Ge₂O₇ groups"}, {"frequency_cm-1": 281, "symmetry": "Ag", "relative_intensity": null, "raman_active": true, "kinetic_energy": "Ge 79%, O 18%", "motion": "stretches Ge–O symmetrically"}, {"frequency_cm-1": 287, "symmetry": "Eg", "relative_intensity": null, "raman_active": true, "kinetic_energy": "O 72%, Ge 27%", "motion": "bends Ge₂O₇ groups"}, {"frequency_cm-1": 299, "symmetry": "Eu (⊥ c)", "relative_intensity": 29, "raman_active": false, "kinetic_energy": "O 75%, Ge 24%", "motion": "bends Ge₂O₇ groups"}, {"frequency_cm-1": 377, "symmetry": "Eg", "relative_intensity": null, "raman_active": true, "kinetic_energy": "O 89%", "motion": "bends Ge₂O₇ groups"}, {"frequency_cm-1": 388, "symmetry": "Eu (⊥ c)", "relative_intensity": 18, "raman_active": false, "kinetic_energy": "O 89%", "motion": "bends Ge₂O₇ groups"}, {"frequency_cm-1": 432, "symmetry": "Au (∥ c)", "relative_intensity": 26, "raman_active": false, "kinetic_energy": "O 84%", "motion": "bends Ge₂O₇ groups"}, {"frequency_cm-1": 514, "symmetry": "Ag", "relative_intensity": null, "raman_active": true, "kinetic_energy": "O 79%, Ge 17%", "motion": "bends Ge₂O₇ groups"}, {"frequency_cm-1": 721, "symmetry": "Eu (⊥ c)", "relative_intensity": 100, "raman_active": false, "kinetic_energy": "O 81%, Ge 19%", "motion": "stretches Ge–O antisymmetrically"}, {"frequency_cm-1": 723, "symmetry": "Eg", "relative_intensity": null, "raman_active": true, "kinetic_energy": "O 81%, Ge 19%", "motion": "stretches Ge–O antisymmetrically"}, {"frequency_cm-1": 753, "symmetry": "Au (∥ c)", "relative_intensity": 2, "raman_active": false, "kinetic_energy": "O 95%", "motion": "stretches Ge–O"}, {"frequency_cm-1": 786, "symmetry": "Ag", "relative_intensity": null, "raman_active": true, "kinetic_energy": "O 97%", "motion": "stretches Ge–O symmetrically"}, {"frequency_cm-1": 885, "symmetry": "Au (∥ c)", "relative_intensity": 10, "raman_active": false, "kinetic_energy": "O 97%", "motion": "stretches Ge–O antisymmetrically"}]}, "ground_state": {"method": "r²SCAN", "program": "dft", "energy_above_hull_meV_per_atom": 0, "magnetic_order": "none"}, "notes_on_the_results": {"notes": ["The Born charges, as means over directions and each element's atoms, are 1.26 for K, 2.34 for Pb, 3.38 for Ge and −1.99 for O. A line's dipole needn't follow from the mean Born charges, since their principal values run from 1.79 to 2.62 for Pb, from 2.46 to 3.84 for Ge and from −3.32 to −1.23 for O."]}, "run_times": {"this_property": ["r²SCAN DFPT Γ-point phonons, permittivity and Born charges with their ground state (13 atoms, 48 k-points, further k-points of its own for the field's response): 20 s on 16 vCPUs (AMD EPYC)."]}}